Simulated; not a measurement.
{"material": "amorphous Co₄₁B₂₄Zr₂₀Fe₁₅", "nominal_atomic_percent": {"B": 24.0, "Co": 41.0, "Fe": 15.0, "Zr": 20.0}, "how_its_cells_were_made": "The learned potential PET-OMat-S 1.0 cooled 4 melts of about 100 atoms (starting temperature 2900 to 3500 K) at 80 to 97 K/ps, with its pressure corrected to DFT's, to 45% of their starting temperature, and then to 300 K in a few ps. VASP, in r²SCAN at one k-point, with collinear spin from a ferromagnetic start, then relaxed each glass's atoms and volume at 0 K. So fast a quench leaves more disorder than a real glass has, and the composition may really crystallise or unmix.", "cell": "Number 3 of 4. One cell's values scatter about the glass's.", "atoms_in_the_cell": {"B": 24, "Co": 40, "Fe": 15, "Zr": 20}, "structure": {"method": "A learned potential's quench, relaxed in r²SCAN by VASP.", "cubic_cell_side_angstrom": 10.546, "positions_angstrom": {"B": [[1.87, 4.41, 8.82], [2.89, 8.14, 9.1], [1.45, 7.29, 9.99], [6.22, 0.88, 2.2], [1.7, 0.98, 9.1], [7.82, 10.52, 7.35], [1.11, 9.82, 6.49], [6.01, 2.73, 4.95], [10.3, 6.42, 2.08], [10.11, 2.52, 5.93], [9.63, 4.75, 10.22], [6.75, 8.65, 4.12], [6.68, 4.75, 8.43], [9.62, 5.02, 1.41], [5.57, 10.01, 5.01], [3.36, 4.14, 9.79], [1.85, 5.01, 4.88], [5.91, 8.15, 7.43], [1.42, 8.35, 3.51], [10.54, 7.92, 9.16], [4.69, 8.56, 1.3], [8.69, 2.3, 10.51], [5.85, 0.13, 9.87], [3.12, 0.72, 2.74]], "Co": [[8.71, 5.77, 3.21], [1.49, 2.35, 2.02], [0.93, 3.84, 6.39], [1.04, 7.89, 1.59], [10.16, 6.65, 0.01], [2.89, 6.1, 9.21], [6.58, 2.64, 3.01], [0.49, 8.49, 5.24], [6.2, 1.31, 8.22], [2.46, 5.46, 7.0], [1.97, 2.71, 10.14], [3.25, 7.52, 0.49], [6.15, 3.35, 6.87], [6.85, 9.37, 8.63], [5.09, 4.51, 2.84], [0.91, 6.42, 3.68], [7.66, 3.1, 9.0], [6.54, 1.71, 0.38], [1.55, 9.35, 10.07], [2.72, 4.41, 3.15], [4.48, 9.22, 9.66], [5.1, 9.25, 3.17], [8.55, 1.83, 7.22], [8.48, 8.14, 9.69], [4.0, 7.51, 7.47], [4.56, 1.5, 5.97], [9.82, 9.28, 0.62], [7.18, 0.02, 3.77], [1.01, 1.24, 6.77], [0.37, 5.75, 8.39], [2.59, 7.12, 5.44], [8.33, 5.64, 9.06], [4.98, 9.96, 7.09], [8.26, 2.49, 4.79], [4.68, 0.12, 1.23], [7.13, 9.07, 6.06], [6.77, 0.97, 5.88], [4.08, 1.13, 9.58], [7.03, 4.56, 4.42], [2.87, 9.3, 2.12]], "Fe": [[1.44, 7.93, 7.58], [7.49, 6.8, 5.01], [5.02, 7.86, 5.36], [0.06, 0.96, 0.1], [8.24, 6.82, 1.1], [2.7, 10.08, 7.91], [2.43, 0.61, 0.62], [0.31, 6.17, 5.92], [10.2, 3.16, 0.9], [4.87, 1.16, 3.78], [8.14, 0.61, 9.59], [4.57, 5.03, 8.09], [4.33, 5.33, 0.69], [5.36, 3.35, 9.47], [6.32, 6.17, 6.93]], "Zr": [[7.32, 4.23, 0.97], [3.02, 9.79, 4.94], [4.46, 4.9, 5.33], [5.96, 6.93, 9.75], [10.44, 2.93, 8.68], [8.64, 4.54, 6.57], [8.91, 7.6, 7.24], [9.5, 0.16, 5.36], [9.22, 8.31, 3.37], [6.19, 6.78, 2.62], [0.76, 0.01, 2.65], [7.06, 9.38, 1.07], [3.15, 2.62, 7.69], [3.34, 6.92, 3.02], [8.69, 1.37, 2.21], [4.1, 2.69, 1.4], [10.32, 3.88, 3.62], [10.19, 10.16, 8.38], [2.28, 2.37, 4.57], [1.53, 5.08, 0.85]]}}, "density": {"method": "The volume that VASP's r²SCAN gave after the learned potential's quench.", "known_error": "Against 31 measured amorphous metals it was 3% high on average, and its root-mean-square error in a change was 9%.", "g_per_cm3": 7.47}}